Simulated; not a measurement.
{"material": "amorphous SiO₂/largely crystalline HfO₂ with an oxide layer of 50% Ca and 50% Zr", "family": "dipole layers between amorphous silica and largely crystalline hafnia", "design": {"dopant": "Zr", "codopant": "Ca", "share": 50}, "added_cations_1e14_per_cm2": {"Ca": 3.63, "Zr": 3.63}, "method": "Learned potentials made this structure. NEP89 quenched the two films, and PET-MAD relaxed them, and then, with every mass set to 25 u, melted the middle of the stack at 5000 K, held it at 3200 K for 4.5 ps, cooled it to 1400 K in 9 ps and then to 100 K, and relaxed it. r²SCAN at 500 eV (PAW, Γ point, dipole correction) then relaxed it for up to 12 steps, towards 0.12 eV/Å. Atoms tagged 0 stayed where the potentials put them, and those tagged 2 moved as one body. The undoped stacks' and crystalline oxides' values were calculated beforehand in the DFT code, with the same PAW files. A threshold shift is the vacuum step of a blank, which is the same stack with a layer of HfO₂, less this stack's.", "check_against_measurements": "This method missed its check: for six elements, differences between mean shifts were 0.32 V off, where 0.25 was allowed and predicting no change gives 0.44. That supports a large change's direction, and not its size. The other quantities are unchecked. No measured shift was compared for Ca. No measured shift was compared for Zr.", "limits": "There is no silicon channel, gate metal or fixed charge, and the layer was put at the interface by hand. The potentials have no explicit long-range electrostatics. PET-MAD's energies favour large dipoles more than r²SCAN's do, so it probably exaggerates differences between layers. The slab's free faces can set its gap. The melt's height is fixed by an assumed volume for each oxide, which the added thickness mostly repeats.", "note": "This is one small glass. Its step scatters from glass to glass by 0.6 to 1.2 V, depending on the layer, so only the mean of many is a prediction. A state's shares are as the DFT code divides it among the atoms, and another division would give other shares.", "zero_of_the_shifts": "The blank only adds HfO₂ to HfO₂, which should shift nothing, yet its vacuum step lies 0.26 ± 0.05 V from that of the stack with no layer, for an unknown cause. So the zero of these shifts is unsure by about that much, and those from the blank were mostly more negative than the measured ones.", "threshold_shift_of_all_cells_V": {"mean": -0.482, "standard_error": 0.075, "cells": 127, "mean_from_the_stack_with_no_layer": -0.213}, "r2SCAN": {"vacuum_step_hafnia_less_silica_eV": -0.32, "slab_gap_eV": 3.626, "highest_filled_state_shares": {"O": 0.95, "Si": 0.0, "Hf": 0.05, "Zr": 0.0, "Ca": 0.0}, "lowest_empty_state_shares": {"O": 0.38, "Si": 0.0, "Hf": 0.36, "Zr": 0.24, "Ca": 0.01}, "threshold_shift_V": -0.454, "largest_force_left_eV_per_angstrom": 0.071, "dopants": {"Ca": {"effective_coordination_number": 5.59, "oxygen_bond_angstrom": 2.376, "share_of_its_oxygens_on_Si": 0.55, "share_of_its_oxygens_on_Hf": 0.64}, "Zr": {"effective_coordination_number": 5.54, "oxygen_bond_angstrom": 2.095, "share_of_its_oxygens_on_Si": 0.48, "share_of_its_oxygens_on_Hf": 0.65}}, "Si_O_Si_bridges": 40, "oxygens_on_one_Si": 16, "O_O_bonds": 0}, "structure_from_the_learned_potentials": {"cell_angstrom": [10.5, 10.5, 29.0], "elements": "O O O O O O Si O O O O Si O Si O O O O O O Si Si O O O Si O O Si Si O O Si O O O Si Si O O O Si O Si O Si O O O O O Si Si Si O O Si Si O Si O Si O Si O O O Si O O O Si O O O Hf O O O Hf Hf Hf O O O Hf Hf O O O O O O O O O O O Hf O O Hf O Hf O Hf O O Hf Hf O O Hf O O Hf Hf Hf O O O O O Hf Hf Hf O O O O O O Hf O O O Hf Hf O O Hf Hf O O O O O Zr O O O Zr Ca O Ca O Zr Ca O O O Ca Zr O", "tags": "10001101011011010100010001101011110100110100101110011000110110110010001012112222121121221212222111111221211221212112211222212111121221121112221211111111111111111111", "positions_angstrom": [[9.207, 6.661, 12.585], [0.661, 9.747, 8.295], [6.392, 0.08, 6.03], [7.056, 6.276, 7.92], [5.466, 1.548, 17.687], [6.565, 4.452, 9.85], [3.548, 4.322, 8.542], [3.115, 9.59, 14.081], [1.014, 5.761, 5.672], [5.281, 8.515, 10.532], [2.022, 7.306, 15.066], [2.032, 4.522, 5.971], [3.159, 6.902, 11.77], [6.622, 9.194, 10.074], [0.21, 8.219, 6.177], [8.821, 2.325, 9.679], [8.786, 9.761, 7.02], [2.518, 8.157, 9.482], [6.623, 9.384, 8.444], [3.448, 2.837, 9.189], [7.683, 5.137, 8.851], [3.829, 5.741, 12.714], [4.848, 4.446, 7.572], [6.923, 8.059, 6.094], [3.56, 4.6, 5.319], [10.391, 5.654, 9.504], [3.389, 5.556, 9.581], [0.083, 6.417, 8.083], [1.864, 9.642, 9.407], [8.781, 2.547, 8.044], [8.012, 8.472, 10.686], [0.947, 6.384, 10.492], [2.55, 8.783, 15.375], [1.749, 8.691, 18.45], [0.452, 0.403, 5.917], [6.736, 7.33, 12.573], [10.4, 6.648, 6.473], [6.131, 1.59, 6.597], [0.27, 4.078, 9.66], [6.114, 8.4, 14.823], [1.228, 3.154, 5.522], [8.226, 7.904, 12.209], [7.602, 1.926, 7.157], [0.953, 1.858, 6.483], [1.624, 9.975, 11.036], [5.069, 4.354, 5.966], [8.809, 5.775, 9.859], [4.684, 4.674, 11.826], [5.845, 2.495, 11.639], [2.431, 1.623, 7.092], [10.278, 2.245, 7.537], [10.029, 2.973, 10.615], [6.548, 1.038, 12.06], [3.51, 1.493, 8.285], [5.62, 2.829, 5.645], [5.017, 1.381, 7.751], [6.216, 6.994, 14.042], [6.16, 4.087, 11.377], [8.871, 6.285, 5.987], [2.508, 6.733, 10.261], [2.406, 1.502, 12.839], [7.275, 6.494, 6.328], [4.707, 6.453, 13.862], [1.202, 0.784, 11.972], [2.263, 4.556, 7.583], [8.531, 4.134, 7.912], [6.677, 0.228, 10.686], [10.399, 9.663, 6.849], [6.222, 5.468, 5.573], [3.064, 0.186, 9.094], [0.556, 1.752, 10.88], [7.186, 9.444, 6.909], [8.58, 9.108, 13.255], [3.947, 10.191, 23.669], [3.838, 1.264, 15.289], [9.187, 5.972, 19.079], [9.183, 2.544, 21.667], [7.443, 7.751, 23.623], [7.449, 10.193, 23.671], [5.694, 3.792, 23.251], [5.54, 2.402, 19.53], [7.446, 1.133, 22.146], [6.217, 9.597, 17.292], [6.242, 4.097, 18.67], [3.944, 2.498, 23.618], [10.466, 9.448, 17.556], [3.949, 6.378, 22.145], [9.196, 0.014, 21.857], [6.155, 6.304, 17.338], [3.943, 4.941, 23.677], [9.295, 0.313, 18.393], [2.189, 2.538, 21.666], [0.449, 4.938, 23.681], [9.191, 7.792, 21.666], [5.698, 0.015, 21.854], [0.429, 3.037, 18.181], [2.13, 5.726, 17.323], [1.286, 9.788, 15.858], [2.078, 2.258, 19.334], [7.445, 6.532, 19.943], [0.513, 6.21, 19.92], [5.698, 9.043, 23.243], [5.692, 2.541, 21.663], [1.913, 5.329, 15.349], [7.444, 4.942, 23.681], [9.263, 2.263, 19.441], [8.256, 2.595, 17.395], [0.439, 2.496, 23.622], [9.193, 3.792, 23.256], [5.745, 5.929, 19.171], [5.698, 5.262, 21.861], [3.916, 1.207, 20.03], [7.446, 6.381, 22.151], [8.935, 4.144, 19.615], [0.471, 1.321, 20.097], [2.2, 9.04, 23.244], [0.45, 6.375, 22.149], [7.527, 0.586, 17.299], [0.34, 0.334, 13.277], [2.205, 7.787, 21.659], [7.438, 2.499, 23.624], [3.953, 7.748, 23.617], [9.197, 5.266, 21.869], [2.106, 6.826, 18.956], [3.946, 1.129, 22.144], [9.921, 3.401, 16.408], [9.54, 7.794, 17.951], [3.785, 8.994, 16.408], [2.525, 1.196, 17.738], [0.454, 7.746, 23.615], [7.325, 1.457, 19.82], [2.198, 5.26, 21.858], [9.197, 9.044, 23.249], [8.929, 9.779, 16.127], [8.27, 3.699, 15.081], [0.447, 10.187, 23.674], [6.997, 4.502, 16.481], [1.742, 1.097, 14.835], [3.917, 6.507, 19.799], [2.194, 0.012, 21.855], [0.445, 1.128, 22.148], [2.195, 3.791, 23.251], [8.842, 5.235, 17.216], [5.699, 7.79, 21.659], [5.417, 0.39, 13.076], [10.334, 1.681, 15.384], [3.663, 3.47, 18.736], [8.889, 0.285, 14.225], [0.054, 4.881, 14.995], [9.685, 3.639, 12.039], [7.231, 6.046, 14.899], [8.887, 4.849, 13.418], [4.275, 2.713, 13.458], [7.016, 0.752, 15.331], [3.913, 9.97, 18.42], [2.14, 3.163, 15.658], [5.246, 10.146, 15.253], [7.652, 7.838, 16.534], [7.946, 1.312, 12.799], [2.808, 4.824, 13.549], [7.157, 4.565, 12.502], [3.936, 9.31, 11.963], [3.875, 2.706, 16.814], [5.2, 3.808, 15.778]]}, "structure_after_r2SCAN": {"cell_angstrom": [10.5, 10.5, 29.0], "elements": "O O O O O O Si O O O O Si O Si O O O O O O Si Si O O O Si O O Si Si O O Si O O O Si Si O O O Si O Si O Si O O O O O Si Si Si O O Si Si O Si O Si O Si O O O Si O O O Si O O O Hf O O O Hf Hf Hf O O O Hf Hf O O O O O O O O O O O Hf O O Hf O Hf O Hf O O Hf Hf O O Hf O O Hf Hf Hf O O O O O Hf Hf Hf O O O O O O Hf O O O Hf Hf O O Hf Hf O O O O O Zr O O O Zr Ca O Ca O Zr Ca O O O Ca Zr O", "tags": "10001101011011010100010001101011110100110100101110011000110110110010001012112222121121221212222111111221211221212112211222212111121221121112221211111111111111111111", "positions_angstrom": [[9.241, 6.625, 12.502], [0.661, 9.747, 8.295], [6.392, 0.08, 6.03], [7.056, 6.276, 7.92], [5.325, 1.398, 17.441], [6.542, 4.41, 9.768], [3.548, 4.322, 8.542], [2.989, 9.514, 13.866], [1.014, 5.761, 5.672], [5.299, 8.434, 10.486], [1.921, 7.19, 14.809], [2.032, 4.522, 5.971], [3.163, 6.908, 11.711], [6.634, 9.132, 10.046], [0.21, 8.219, 6.177], [8.804, 2.319, 9.668], [8.786, 9.761, 7.02], [2.532, 8.145, 9.414], [6.623, 9.384, 8.444], [3.448, 2.837, 9.189], [7.683, 5.137, 8.851], [3.798, 5.688, 12.6], [4.848, 4.446, 7.572], [6.923, 8.059, 6.094], [3.56, 4.6, 5.319], [10.389, 5.642, 9.496], [3.396, 5.569, 9.549], [0.083, 6.417, 8.083], [1.866, 9.623, 9.371], [8.781, 2.547, 8.044], [8.039, 8.411, 10.58], [0.952, 6.379, 10.468], [2.437, 8.664, 15.132], [1.637, 8.588, 18.248], [0.452, 0.403, 5.917], [6.751, 7.202, 12.406], [10.4, 6.648, 6.473], [6.131, 1.59, 6.597], [0.275, 4.068, 9.619], [6.072, 8.332, 14.612], [1.228, 3.154, 5.522], [8.234, 7.833, 12.102], [7.602, 1.926, 7.157], [0.953, 1.858, 6.483], [1.581, 9.914, 10.976], [5.069, 4.354, 5.966], [8.809, 5.757, 9.859], [4.664, 4.637, 11.708], [5.787, 2.438, 11.513], [2.431, 1.623, 7.092], [10.278, 2.245, 7.537], [10.048, 2.946, 10.565], [6.502, 1.007, 11.98], [3.51, 1.493, 8.285], [5.62, 2.829, 5.645], [5.017, 1.381, 7.751], [6.194, 6.913, 13.868], [6.129, 4.026, 11.285], [8.871, 6.285, 5.987], [2.506, 6.736, 10.219], [2.354, 1.449, 12.722], [7.275, 6.494, 6.328], [4.695, 6.341, 13.757], [1.153, 0.743, 11.871], [2.263, 4.556, 7.583], [8.531, 4.134, 7.912], [6.68, 0.166, 10.638], [10.399, 9.663, 6.849], [6.222, 5.468, 5.573], [3.064, 0.186, 9.094], [0.567, 1.702, 10.736], [7.186, 9.444, 6.909], [8.512, 9.066, 13.121], [3.779, 9.972, 23.375], [3.758, 1.152, 15.106], [9.033, 5.825, 18.867], [9.015, 2.325, 21.374], [7.275, 7.532, 23.33], [7.281, 9.975, 23.378], [5.526, 3.573, 22.958], [5.38, 2.243, 19.274], [7.278, 0.914, 21.853], [6.081, 9.458, 17.106], [6.086, 3.931, 18.375], [3.776, 2.279, 23.325], [10.343, 9.312, 17.37], [3.781, 6.159, 21.852], [9.028, -0.205, 21.564], [5.982, 6.17, 17.092], [3.776, 4.722, 23.383], [9.157, 0.143, 18.216], [2.021, 2.319, 21.373], [0.281, 4.719, 23.388], [9.023, 7.573, 21.372], [5.53, -0.204, 21.561], [0.312, 2.938, 17.98], [2.03, 5.651, 17.12], [1.173, 9.642, 15.659], [1.926, 2.108, 19.076], [7.262, 6.339, 19.672], [0.367, 6.008, 19.673], [5.531, 8.824, 22.95], [5.524, 2.322, 21.37], [1.823, 5.232, 15.165], [7.276, 4.724, 23.387], [9.122, 2.107, 19.206], [8.146, 2.442, 17.185], [0.271, 2.277, 23.328], [9.025, 3.574, 22.962], [5.563, 5.751, 18.906], [5.53, 5.043, 21.568], [3.756, 1.032, 19.741], [7.278, 6.162, 21.858], [8.766, 3.982, 19.336], [0.345, 1.133, 19.808], [2.032, 8.821, 22.95], [0.282, 6.156, 21.855], [7.389, 0.444, 17.157], [0.254, 0.305, 13.139], [2.037, 7.568, 21.366], [7.271, 2.281, 23.33], [3.785, 7.53, 23.323], [9.029, 5.047, 21.575], [1.952, 6.722, 18.774], [3.778, 0.91, 21.85], [9.784, 3.299, 16.237], [9.44, 7.65, 17.759], [3.686, 8.849, 16.153], [2.377, 1.1, 17.43], [0.286, 7.527, 23.322], [7.164, 1.275, 19.522], [2.03, 5.041, 21.565], [9.029, 8.826, 22.955], [8.811, 9.65, 15.959], [8.172, 3.584, 14.895], [0.279, 9.968, 23.381], [6.867, 4.374, 16.263], [1.667, 0.991, 14.718], [3.755, 6.338, 19.562], [2.026, -0.207, 21.562], [0.277, 0.909, 21.855], [2.027, 3.573, 22.958], [8.691, 5.124, 17.001], [5.531, 7.572, 21.366], [5.347, 0.347, 12.951], [10.257, 1.562, 15.275], [3.544, 3.328, 18.528], [8.817, 0.227, 14.123], [-0.037, 4.778, 14.854], [9.742, 3.582, 12.0], [7.203, 5.966, 14.729], [8.865, 4.808, 13.325], [4.184, 2.675, 13.323], [6.918, 0.65, 15.186], [3.755, 9.829, 18.155], [2.086, 3.082, 15.436], [5.165, 10.054, 15.074], [7.529, 7.719, 16.382], [7.883, 1.306, 12.727], [2.746, 4.757, 13.37], [7.162, 4.478, 12.374], [3.9, 9.331, 11.805], [3.78, 2.611, 16.594], [5.093, 3.679, 15.5]]}, "run_times": ["melt and quench of 2 cells with the learned potential PET-MAD, 64 runs (164 atoms): 1,963 to 5,732 s each on 4 vCPUs (AMD EPYC, Intel Xeon).", "r²SCAN relaxation, 127 runs (164 atoms): 104 to 916 s each on 16 vCPUs (AMD EPYC, Intel Xeon).", "HSE06 single point, 4 runs (164 atoms): 477 to 692 s each on 16 vCPUs (AMD EPYC, Intel Xeon)."]}